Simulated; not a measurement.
{"property": "XPS core-level shifts at a defect", "host": "zinc-blende GaAs", "formula": "GaAs", "space_group": "F-43m", "defect": "O on a site of As next to Si on a site of As", "symbol": "O_As–Si_As(0)", "charge": 0, "series": ["Core-level shifts of O in zinc-blende GaAs", "Core-level shifts of Si in zinc-blende GaAs", "Core-level shifts of the host's atoms around a guest on a site of As next to Si on a site of As in zinc-blende GaAs"], "method": "Every value is calculated by DFT, and not measured, in the plane-wave PAW program VASP 6.6.1. The cell has 216 sites, on a lattice from r²SCAN in our DFT code, with one mean-value k-point, a cutoff of 410 eV, a finer grid for the density than usual and the PAW files As_GW, Ga_GW, O and Si_GW. The Ga that gets a hole has Ga_d_GW instead, whose d shell is in the valence, both with the hole and without, but not in the relaxation or the table of atoms. The start is the lowest state of this charge in an earlier search of many sites, shapes and spins, in r²SCAN and HSE06. Its relaxation is in the meta-GGA r²SCAN, as a closed shell. That state's bonds, charges and core levels are used to choose at most three atoms, within 5.5 Å of the defect. On that structure, r²SCAN, the screened hybrid HSE06 and the GGA PBEsol give each one's binding energy as the difference of two total energies (ΔSCF), without and with a whole core hole. Its electron leaves the cell, the valence electrons relax, and the atoms and the other core electrons are held. The hole has no spin, and there is no spin–orbit coupling. Such an energy holds a constant of the PAW file, so only its shift is given, from a reference in the same supercell. Our own code aligns each cell with the perfect one by its far atoms' core levels, and takes out the potential of a charged defect's images, as Kumagai and Oba's point charges (Phys. Rev. B 89, 195205) in the crystal's calculated static permittivity. Bader charges are from critic2, with the smooth valence density summed in the whole density's basins, so they can differ from all-electron ones. The warm-ups start from neutral atoms' density, which in a charged cell draws a harmless warning from VASP's mixer (BRMIX).", "definitions": "A positive shift is to a higher binding energy. It's that between two peaks of one sample, with one Fermi level, in the limit of few defects. A defect that moves the Fermi level also moves all the peaks together, which isn't counted. A charged defect's own potential is counted, with no screening by free carriers or by a nearby defect of the other sign. The initial-state part is from the Kohn–Sham core level in the ground state, and the screening part is the rest, which is negative where the electrons screen the hole better than at the reference. The final state is the one that an SCF with a closed shell reached, and there are no satellites, widths or intensities. Few atoms lie beside a dilute defect, so a shift doesn't show that its peak could be seen. A small v is a vacancy.", "lab_check": "This method missed its lab check, whose mark was a mean miss of 25%. On 36 shifts of a host's atom with one or two known bonds changed, r²SCAN's mean miss was 0.63 eV, or 56% of the measured shifts' mean size (59% in HSE06 and 52% in PBEsol). Of the 34 that were measured at 0.3 eV or more, it gave 33 the right sign and 1 almost no shift, but it gave the smaller shift of Si–H in silicon the wrong sign. All are lines of O, C, Si, Ge or As, so no metal's line was checked, and none was measured at a lone defect in a bulk crystal. They are of the same bond at a surface, at an interface or in a film, where its strain, screening and charge differ. Our shift was too large in 13 of the 14 where our defect was charged (mostly O–H), and too small in 15 of the 22 where it was neutral. On 6 shifts between two forms of a guest, mostly in heavily doped or implanted samples, r²SCAN's mean miss was 2.55 eV (89%), with every sign right. Most of that miss is from two shifts in SiO₂ between forms of opposite charge, which it made about 2.5 times too large.", "known_error": "In our tests in r²SCAN, a cell about twice as large moved 35 shifts at 16 charged defects by a mean 0.02 eV (1.5% of their mean size) and at most 0.08, and 12 shifts at 6 neutral ones by a mean 0.04 eV (6%) and at most 0.15, at a deep defect in silicon. A cutoff of 600 eV with harder PAW files for the light elements moved 20 shifts by a mean 0.01 eV (0.7%). Like atoms' core levels in the perfect cells differ by up to 0.04 eV, and mostly by under 0.01, so a shift of under 0.1 eV means little. Searching 61 defects again, with three times the random moves, found a lower state at 7 of their 183 stable charges (4%).", "notes": ["With one k-point, atoms that should be alike beside a deep defect in silicon can differ in their places and shifts, and the most shifted of them is the one given. This host's narrow gap probably gives it the same error.", "In our tests on a few gas molecules, the frozen core of this PAW file for Si made Si 2p shifts about 10% larger than all-electron ΔSCF's in PySCF with bonds to F or Cl, and about 20% with bonds to O."], "lines": [{"line": "O 1s", "atom": "O1", "which": "the defect's own O", "neighbours_in_r²SCAN": "3 Ga at 2.02 Å", "Bader_charge_in_r²SCAN_e": -1.17, "against": "the line of O_As(+1) in the same crystal", "note": "With the hole in the reference the far atoms feel only part of the charge that they do of a hole in the perfect crystal (73% in PBEsol). So some charge may have fallen towards that hole, or another final state may lie close by, and this shift is less sure.", "shift_eV": {"r²SCAN": -0.2, "HSE06": -0.2, "PBEsol": -0.19}, "agreement_between_methods": "The three methods agree on the sign. They span 0.01 eV, or 5% of their mean size.", "parts_in_r²SCAN_eV": {"initial_state": -0.21, "screening": 0.01}, "alignment_and_images_included_in_r²SCAN_eV": -0.17, "reference_sites_in_r²SCAN": [{"neighbours": "3 Ga at 2.02 Å", "Bader_charge_e": -1.17}]}, {"line": "Si 2p", "atom": "Si2", "which": "the defect's own Si", "neighbours_in_r²SCAN": "4 Ga at 2.34 to 2.40 Å", "Bader_charge_in_r²SCAN_e": -0.08, "against": "the line of Si_Ga(+1) in the same crystal", "note": "With the hole in the reference the far atoms feel only part of the charge that they do of a hole in the perfect crystal (73% in PBEsol). So some charge may have fallen towards that hole, or another final state may lie close by, and this shift is less sure.", "shift_eV": {"r²SCAN": -2.61, "HSE06": -2.65, "PBEsol": -2.33}, "agreement_between_methods": "The three methods agree on the sign. They span 0.32 eV, or 13% of their mean size.", "parts_in_r²SCAN_eV": {"initial_state": -2.55, "screening": -0.06}, "alignment_and_images_included_in_r²SCAN_eV": -0.21, "reference_sites_in_r²SCAN": [{"neighbours": "4 As at 2.39 Å"}]}, {"line": "Ga 2p", "atom": "Ga6", "which": "the Ga whose bonds the defect changes most, or one of several such, which is on or near a site of its own, 2.3 Å from the nearest part of the defect", "neighbours_in_r²SCAN": "1 Si at 2.34 Å and 2 As at 2.41 to 2.42 Å", "Bader_charge_in_r²SCAN_e": 0.41, "against": "the line of Ga in the perfect crystal", "shift_eV": {"r²SCAN": 0.11, "HSE06": 0.18, "PBEsol": 0.08}, "agreement_between_methods": "The three methods don't settle the sign, as at least one is within 0.1 eV of zero. They span 0.10 eV, or 81% of their mean size.", "parts_in_r²SCAN_eV": {"initial_state": 0.2, "screening": -0.09}, "alignment_and_images_included_in_r²SCAN_eV": -0.03, "reference_sites_in_r²SCAN": [{"neighbours": "4 As at 2.45 Å", "Bader_charge_e": 0.67}]}], "structure_in_r²SCAN": {"shape": "One O lies 0.51 Å from a 4-fold site of As, with 3 Ga at 2.02 Å. One Si lies on a 4-fold site of As, with 4 Ga at 2.34 to 2.40 Å. Those two atoms are 4.47 Å apart.", "largest_force_eV_per_Å": 0.02, "triplet_above_the_closed_shell_at_this_structure_and_k_point_eV": 1.29, "nearest_and_most_shifted_atoms": {"columns": "atom, x, y and z (Å from the defect's middle), Bader charge (e), and initial-state shift (eV; As 3d, Ga 2p, O 1s and Si 2p) from its own site in the perfect crystal, or for one of the defect's own atoms from its reference. The initial-state shifts of Ga are rough here, with the d shell frozen, which has moved them by up to 0.6 eV, or more than their size", "rows": ["O1 0.126 1.577 1.579 -1.17 -0.21", "Si2 -0.126 -1.577 -1.578 -0.08 -2.55", "Ga3 -1.301 2.587 2.587 +0.91 +0.65", "Ga4 1.142 0.142 2.581 +0.90 +0.61", "Ga5 1.142 2.581 0.144 +0.90 +0.61", "Ga6 -1.794 -0.421 -0.420 +0.41 +0.16", "Ga7 1.203 -0.150 -2.929 +0.51 -0.46", "Ga8 1.200 -2.930 -0.149 +0.51 -0.45", "Ga9 -1.576 -2.935 -2.933 +0.50 -0.38", "As10 2.654 1.330 4.114 -0.67 +0.01", "As11 2.654 4.114 1.330 -0.67 +0.02", "As12 -0.128 4.113 4.113 -0.67 +0.04", "As13 -0.178 -1.439 4.020 -0.67 +0.08", "As14 -0.177 4.020 -1.440 -0.67 +0.08", "As15 -2.899 1.284 4.025 -0.67 +0.11", "As16 -2.901 4.026 1.285 -0.67 +0.10"]}, "references": {"O_As(+1)": "One O lies 0.49 Å from a 4-fold site of As, with 3 Ga at 2.02 Å.", "Si_Ga(+1)": "One Si lies on a 4-fold site of Ga, with 4 As at 2.39 Å."}, "primitive_cell_Å": ["2.8340 -2.8341 0.0000", "-2.8340 0.0000 -2.8340", "2.8340 2.8341 0.0000"], "supercell_matrix": [[3, 6, 3], [3, 0, 3], [3, 0, -3]], "nearest_image_Å": 17}, "run_times": ["r²SCAN relaxation in VASP, with core levels and a triplet's single point, 3 runs (216 atoms): 1,169 to 3,541 s each on 16 vCPUs (AMD EPYC).", "r²SCAN relaxation of the perfect cell in VASP, with core levels (216 atoms): 655 s on 16 vCPUs (AMD EPYC).", "r²SCAN single point in VASP, and its Bader charges in critic2, 4 runs (216 atoms): 820 to 1,143 s each on 16 vCPUs (AMD EPYC).", "r²SCAN single points without a core hole and with each, in VASP, from a semilocal warm-up, 6 runs (216 atoms): 717 to 2,002 s each on 16 vCPUs (AMD EPYC, Intel Xeon).", "HSE06 single point without a core hole, in VASP, from a semilocal warm-up, 6 runs (216 atoms): 1,531 to 3,657 s each on 16 vCPUs (AMD EPYC, Intel Xeon).", "HSE06 single point with a core hole, in VASP, from a semilocal warm-up, 7 runs (216 atoms): 1,553 to 2,628 s each on 16 vCPUs (AMD EPYC, Intel Xeon).", "PBEsol single points without a core hole and with each, in VASP, from a semilocal warm-up, 6 runs (216 atoms): 416 to 1,019 s each on 16 vCPUs (AMD EPYC, Intel Xeon).", "PBEsol single point without a core hole, in VASP, from a semilocal warm-up (216 atoms): 140 s on 16 vCPUs (Intel Xeon)."]}